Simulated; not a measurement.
{"material": "amorphous Ti₄₁W₂₄Nb₁₉Zn₁₆ oxide", "family": "optical oxide films and glasses", "design": {"base": "Ti", "second": "Zn", "second_percent": 16, "third": "Nb", "third_percent": 19, "fourth": "W", "fourth_percent": 24}, "nominal_atomic_percent": {"Nb": 5.98, "O": 68.5, "Ti": 12.91, "W": 7.56, "Zn": 5.04}, "method": "One cell of this glass, which learned potentials quenched from the melt and DFT then relaxed. One cell's values scatter about the glass's. Springs kept the hot anions from pairing. So fast a quench leaves more disorder than a real glass has, and the composition may really crystallise or unmix. VASP then calculated the cells in r²SCAN+rVV10 at one k-point, without spin. A cell counts as relaxed if no force is over 0.15 eV/Å. A learned potential proposes how the ions follow a strain or a field, and directions in which it slides are pinned. That can leave one cell's modulus a fifth too high. The moduli are Voigt's averages, an upper bound. Neighbours are counted within 1.32 times the cation's usual distance to its three nearest anions, and their means are over the cations. The mean bond length averages each kind of bond's median. The formation energy is from the elements' crystals and molecules, whose runs had their own cutoff and k-meshes, with no correction. The electrons' responses are plain r²SCAN's. The spectrum is of independent electrons on a finer mesh, with the empty bands raised by HSE06's shift. Tauc's line is fitted where α is 30,000 to 200,000 per cm, and no gap is given where it ends well below the cells' lowest transitions. The index is at 633 nm, from ε∞ in a finite field, with that spectrum's dispersion.", "check_against_measurements": {"summary": "Against measurements on dense films and bulk glasses of oxides and oxynitrides, this method's mean error, and its root-mean-square error in a change, were: density 1% low and 5% (45 cases); Young's modulus 18% low and 21% (29 cases); index 1% high and 3% (34 cases); dielectric constant κ 3% low and 37% (76 cases); Tauc gap 13% low and 23% (31 cases, and 1 with no value). Over amorphous materials of all sorts, they were 1% high and 2% for 50 bond lengths, and 1% high and 13% for 53 coordination numbers. No formation energy or thermal conductivity was compared.", "properties": {"density": {"bar": "met", "least_change_taken_as_resolved": "12%"}, "Young's modulus": {"bar": "missed, with an error in a change of 21% (23% among films), against a bar of 11% and 64% for predicting no change", "least_change_taken_as_resolved": "26%"}, "refractive index": {"bar": "missed, with an error in a change of 4.1% among films, against a bar of 3.5% and 19% for predicting no change", "least_change_taken_as_resolved": "7%"}, "dielectric constant κ": {"bar": "missed, with an error in a change of 37% (45% among films), against a bar of 15% and 90% for predicting no change", "least_change_taken_as_resolved": "57%"}, "Tauc gap": {"bar": "missed, with an error in a change of 23%, against a bar of 9% and 39% for predicting no change", "least_change_taken_as_resolved": "26%"}, "mean bond length": {"bar": "missed, with an error in a change of 2.7% among films, against a bar of 2% and 22% for predicting no change", "least_change_taken_as_resolved": "4%"}, "mean coordination number": {"bar": "missed, with an error in a change of 13% (15% among films), against a bar of 10% and 69% for predicting no change", "least_change_taken_as_resolved": "17%"}}}, "atoms_in_the_cell": {"Nb": 6, "O": 70, "Ti": 13, "W": 8, "Zn": 5}, "density_g_per_cm3": 5.038, "youngs_modulus_gpa": 64.048, "mean_coordination": 5.219, "mean_bond_length_angstrom": 1.918, "formation_energy_ev_per_atom": -2.684, "static_dielectric_constant": 18.775, "refractive_index": 2.188, "tauc_gap_ev": 3.813, "bulk_modulus_gpa": 53.285, "shear_modulus_gpa": 24.64, "electronic_dielectric_constant": 4.513, "hse06_gap_between_levels_at_gamma_ev": 3.914, "failures": [], "structure_from_the_learned_potential": {"cubic_cell_side_angstrom": 11.071, "positions_angstrom": {"Nb": [[3.965, 8.605, 5.388], [2.899, 1.675, 10.272], [0.338, 3.337, 5.254], [4.795, 10.304, 1.286], [1.337, 7.437, 9.569], [1.031, 4.205, 0.406]], "O": [[2.749, 8.927, 4.075], [10.639, 5.768, 8.232], [6.287, 7.9, 9.501], [8.366, 6.829, 11.016], [3.34, 9.222, 7.008], [10.368, 9.969, 8.139], [4.071, 3.031, 9.527], [1.287, 11.005, 3.699], [4.042, 5.682, 10.695], [9.824, 1.049, 2.446], [8.58, 0.934, 8.378], [0.54, 7.993, 2.621], [2.19, 5.885, 8.272], [0.034, 8.381, 10.431], [0.868, 7.846, 7.667], [6.946, 3.378, 10.572], [10.382, 3.503, 3.704], [4.352, 0.737, 0.164], [7.074, 5.374, 9.16], [11.067, 2.873, 7.325], [10.683, 2.91, 0.994], [1.129, 5.872, 10.649], [5.487, 2.142, 4.658], [6.112, 2.521, 7.435], [3.911, 0.431, 5.576], [8.597, 4.367, 1.336], [9.271, 0.173, 0.227], [10.306, 9.678, 5.28], [2.546, 4.164, 1.325], [10.43, 4.909, 6.062], [1.763, 4.474, 6.493], [4.888, 0.086, 8.052], [0.045, 5.47, 1.768], [7.146, 0.892, 5.954], [10.435, 1.527, 5.287], [9.488, 6.368, 3.756], [5.559, 9.443, 4.963], [5.639, 8.585, 0.767], [2.903, 8.239, 9.95], [8.527, 9.137, 1.53], [1.371, 11.058, 6.569], [3.064, 9.471, 1.419], [6.633, 10.947, 0.896], [0.478, 10.339, 1.394], [2.457, 0.445, 9.041], [1.234, 4.995, 4.037], [6.515, 4.575, 5.636], [4.232, 5.799, 2.585], [1.732, 1.578, 0.639], [6.499, 1.116, 9.761], [1.929, 2.428, 4.707], [9.447, 4.257, 9.77], [4.833, 11.024, 2.932], [8.47, 3.297, 6.806], [1.681, 3.412, 9.722], [5.87, 7.262, 6.738], [7.658, 1.945, 1.618], [8.033, 2.854, 4.068], [7.402, 10.94, 3.55], [10.997, 0.864, 9.899], [6.332, 5.495, 0.883], [8.659, 7.596, 7.437], [6.957, 9.812, 7.455], [3.144, 2.396, 7.177], [3.829, 6.703, 5.309], [0.6, 7.032, 5.33], [5.003, 3.099, 1.208], [4.497, 4.87, 7.788], [8.33, 9.459, 9.841], [4.041, 4.168, 5.192]], "Ti": [[2.845, 3.993, 8.246], [9.856, 4.01, 7.803], [7.52, 8.487, 0.115], [5.95, 0.186, 4.559], [3.638, 2.317, 5.426], [6.281, 1.858, 0.347], [1.688, 9.529, 2.559], [6.563, 0.828, 8.001], [9.19, 2.968, 2.348], [8.243, 0.083, 1.946], [3.297, 0.013, 7.33], [5.006, 5.43, 6.17], [10.955, 0.973, 0.793]], "W": [[8.042, 4.999, 10.671], [0.788, 6.047, 6.891], [7.163, 2.811, 5.593], [0.065, 6.32, 3.348], [0.3, 0.014, 5.193], [7.009, 8.116, 7.838], [9.558, 10.929, 9.36], [4.686, 4.898, 1.11]], "Zn": [[10.348, 8.79, 1.017], [5.874, 3.799, 8.865], [3.075, 5.32, 3.978], [4.584, 7.531, 10.426], [10.248, 8.547, 6.858]]}}, "structure_relaxed_by_dft": {"cubic_cell_side_angstrom": 11.053, "positions_angstrom": {"Nb": [[3.951, 8.56, 5.408], [2.931, 1.702, 10.235], [0.318, 3.323, 5.259], [4.792, 10.306, 1.309], [1.277, 7.35, 9.545], [1.064, 4.114, 0.423]], "O": [[2.735, 8.928, 4.093], [10.705, 5.788, 8.243], [6.265, 7.895, 9.478], [8.366, 6.869, 11.009], [3.341, 9.212, 7.018], [10.358, 9.958, 8.183], [4.105, 3.02, 9.496], [1.228, 10.955, 3.691], [4.071, 5.674, 10.641], [9.811, 1.029, 2.489], [8.585, 0.985, 8.339], [0.536, 7.953, 2.582], [2.24, 5.886, 8.202], [11.039, 8.279, 10.428], [0.88, 7.835, 7.61], [6.984, 3.379, 10.545], [10.31, 3.538, 3.735], [4.32, 0.739, 0.182], [7.112, 5.376, 9.14], [11.034, 2.916, 7.356], [10.623, 2.89, 1.032], [1.155, 5.766, 10.603], [5.475, 2.127, 4.689], [6.156, 2.516, 7.446], [3.88, 0.413, 5.551], [8.575, 4.368, 1.341], [9.24, 0.236, 0.244], [10.252, 9.647, 5.322], [2.607, 4.193, 1.319], [10.426, 4.959, 6.059], [1.766, 4.45, 6.462], [4.874, 0.114, 8.033], [0.088, 5.395, 1.748], [7.155, 0.871, 5.955], [10.37, 1.539, 5.315], [9.456, 6.327, 3.686], [5.545, 9.404, 4.973], [5.628, 8.573, 0.755], [2.83, 8.18, 9.93], [8.53, 9.147, 1.535], [1.359, 11.043, 6.558], [3.086, 9.409, 1.439], [6.615, 10.912, 0.924], [0.529, 10.33, 1.345], [2.44, 0.464, 9.027], [1.23, 4.905, 4.013], [6.497, 4.56, 5.602], [4.261, 5.845, 2.576], [1.698, 1.775, 0.603], [6.507, 1.079, 9.766], [1.867, 2.366, 4.713], [9.49, 4.288, 9.799], [4.805, 11.04, 2.954], [8.49, 3.331, 6.77], [1.722, 3.414, 9.638], [5.794, 7.25, 6.688], [7.653, 1.93, 1.627], [7.998, 2.825, 4.061], [7.364, 10.914, 3.553], [10.986, 0.891, 9.907], [6.351, 5.498, 0.852], [8.617, 7.541, 7.432], [6.941, 9.783, 7.449], [3.151, 2.363, 7.142], [3.743, 6.666, 5.301], [0.649, 6.993, 5.22], [5.017, 3.111, 1.186], [4.527, 4.833, 7.732], [8.291, 9.507, 9.845], [4.008, 4.14, 5.131]], "Ti": [[2.84, 4.013, 8.198], [9.833, 4.063, 7.828], [7.49, 8.52, 0.121], [5.921, 0.16, 4.587], [3.609, 2.292, 5.392], [6.299, 1.881, 0.338], [1.696, 9.478, 2.566], [6.571, 0.804, 7.992], [9.16, 2.962, 2.375], [8.237, 0.069, 1.976], [3.273, 0.031, 7.32], [4.978, 5.406, 6.107], [10.943, 0.978, 0.809]], "W": [[8.059, 5.035, 10.683], [0.819, 6.058, 6.821], [7.152, 2.795, 5.608], [0.066, 6.266, 3.328], [0.256, 0.014, 5.198], [6.959, 8.074, 7.804], [9.528, 10.957, 9.368], [4.69, 4.916, 1.1]], "Zn": [[10.347, 8.75, 1.044], [5.893, 3.818, 8.855], [3.052, 5.296, 3.909], [4.541, 7.555, 10.425], [10.199, 8.537, 6.923]]}}, "run_times": ["melt and quench on the learned potential PET-MAD-S 1.6 (with VASP's single points, to correct its pressure), 6 runs (98 to 102 atoms): 6,781 to 11,551 s each on 4 vCPUs (AMD EPYC).", "r²SCAN+rVV10 relaxation in VASP, 6 runs (98 to 102 atoms): 754 to 3,618 s each on 16 vCPUs (AMD EPYC, Intel Xeon).", "r²SCAN response to a field in VASP, 4 runs (98 to 102 atoms): 2,570 to 4,045 s each on 16 vCPUs (AMD EPYC, Intel Xeon).", "r²SCAN+rVV10 force constants in VASP, 4 runs (98 to 102 atoms): 1,115 to 1,502 s each on 16 vCPUs (AMD EPYC, Intel Xeon).", "r²SCAN+rVV10 elastic constants in VASP, 6 runs (98 to 102 atoms): 1,902 to 3,545 s each on 16 vCPUs (AMD EPYC, Intel Xeon).", "HSE06 levels in VASP, 4 runs (98 to 102 atoms): 341 to 551 s each on 16 vCPUs (AMD EPYC, Intel Xeon).", "r²SCAN optical spectrum in VASP, 4 runs (98 to 102 atoms): 688 to 2,369 s each on 16 vCPUs (AMD EPYC, Intel Xeon).", "r²SCAN response to a field in VASP (again, by damped steps, as the Born charges had missed their sum rule) (98 atoms): 3,026 s on 16 vCPUs (Intel Xeon)."]}